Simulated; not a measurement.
{"formula": "V2O3F3", "space_group": "P1", "property": "Bader charges", "method": {"name": "r²SCAN+U (U = 1 eV on V), with Bader's analysis of the density", "program": "our DFT code", "known_error": "In our tests on over 100 crystals, our DFT code's and VASP's mean charges of an element differed by 0.01 e in the median, and by about 0.3 e at most, in perchlorates, where our DFT code's match a calculation with all the electrons."}, "notes": ["Sites are numbered by element in the order of the structure's list, and are given only where an element's atoms differ by 0.05 e or more.", "A Bader charge is not an oxidation state: in a salt it's usually smaller, and in an alloy it also counts how the atoms share the space.", "Our own script averages the atoms' charges, and gives any maximum of the density on a bond between two like atoms of a non-metal or metalloid to those atoms.", "The remaining notes are on the crystal's structure and ground state.", "r²SCAN+U can choose the wrong magnetic order, or give one to a crystal that really has none.", "A U can give moments to a compound with one d electron that really has none, as it does the metal SrVO₃, and VO₂, whose ions really pair."], "caution": "The crystal's structure or ground state is in some doubt; see the notes after the results.", "values": {"mean_charges_e": {"V": 2.36, "O": -0.87, "F": -0.7}, "charges_of_unlike_sites_e": {"V1": 2.4, "V2": 2.3, "V3": 2.43, "V4": 2.3, "V5": 2.42, "V6": 2.31, "O1": -0.91, "O2": -0.83, "O3": -0.89, "O4": -0.85, "O5": -0.88, "O6": -0.89, "O7": -0.82, "O8": -0.9, "O9": -0.89}, "mean_basin_volumes_Å3": {"V": 6.7, "O": 14.6, "F": 13.6}}, "structure": {"cell": {"a": 5.115, "b": 5.159, "c": 12.969, "alpha": 90.03, "beta": 90.36, "gamma": 119.58}, "sites": [["V", "1a", 0, 0, 0], ["V", "1a", 0.0187, 0.002, 0.4947], ["V", "1a", 0.3248, 0.6355, 0.8377], ["V", "1a", 0.3983, 0.6667, 0.3248], ["V", "1a", 0.7056, 0.3033, 0.655], ["V", "1a", 0.7373, 0.3437, 0.172], ["O", "1a", 0.0195, 0.4374, 0.2545], ["O", "1a", 0.0618, 0.5898, 0.7571], ["O", "1a", 0.1563, 0.3508, 0.9184], ["O", "1a", 0.3949, 0.1112, 0.5905], ["O", "1a", 0.5962, 0.5869, 0.246], ["O", "1a", 0.7295, 0.9159, 0.4186], ["O", "1a", 0.7409, 0.7885, 0.9186], ["O", "1a", 0.8172, 0.0989, 0.0829], ["O", "1a", 0.9518, 0.2473, 0.5897], ["F", "1a", 0.1527, 0.758, 0.4256], ["F", "1a", 0.3123, 0.9247, 0.9209], ["F", "1a", 0.311, 0.3419, 0.4198], ["F", "1a", 0.4012, 0.2574, 0.0816], ["F", "1a", 0.4422, 0.0114, 0.2521], ["F", "1a", 0.4932, 0.4619, 0.7548], ["F", "1a", 0.6331, 0.03, 0.7586], ["F", "1a", 0.8069, 0.6765, 0.5922], ["F", "1a", 0.985, 0.6836, 0.0815]], "relaxed_in": "r²SCAN+U (U = 1 eV on V)", "starting_structure": "a calculated one from the Materials Project"}, "ground_state": {"method": "r²SCAN+U", "program": "our DFT code", "energy_above_hull_meV_per_atom": 11, "magnetic_order": "antiferromagnetic"}, "notes_on_the_results": {"notes": ["The remaining notes are on the crystal's structure and ground state.", "Another structure of this formula, one built by analogy in space group P-1, is large and not calculated here, and lies about 6 meV per atom below the crystal by learned potentials' estimate. The estimate rests on a structure that a learned potential relaxed, and DFT didn't."]}, "run_times": {"this_property": ["Our DFT code, r²SCAN+U single point with Bader charges (48 atoms, 80 k-points, spin-polarised): 4.8 min on 16 vCPUs (AMD EPYC)."]}}